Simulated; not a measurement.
{"formula": "K4CaPu3O8", "space_group": "R-3m", "property": "relaxed structure and formation energy", "method": {"name": "r²SCAN", "program": "dft", "known_error": "On compounds of Pa to Cm in our tests, with or without rVV10, it missed over 50 measured formation enthalpies by 0.07 to 0.08 eV per atom and 147 volumes by 2.2% on average."}, "notes": ["A learned potential took the relaxation's first steps, and DFT finished it. No distortion of lower symmetry was looked for, except any that an order of spins or orbitals brings, so the crystal may be unstable against one.", "The values with spin–orbit coupling rest on a further run, with no atom moved and the spins started along c. All the others leave it out. With Pa to Cm we haven't tested the coupling's effect on the formation energy against measurement, and it can differ much between functionals and between programs.", "The hull is built from a list of measured and predicted phases of these elements, in the same method. Most of those were relaxed by a learned potential and then loosely by DFT, which in a few left the potential's cell as it was.", "In our tests the cohesive energies of Th to Cm missed by up to 1 eV per atom.", "The density takes Pu's mass number as 244.", "The states at the Fermi level are averaged over about 0.1 eV.", "A label such as K1 counts that element's sites, in the structure's order.", "The formation energy is relative to bcc K, fcc Ca, distorted δ-Pu (not its usual form, antiferromagnetic in r²SCAN, unlike the real metal) and O₂ molecules.", "Our list of phases has no other structure of this formula, so none was compared.", "A partly filled 5f shell has several states in r²SCAN, and a calculation can end in one that is up to 0.1 eV per atom above the lowest, with another gap and another ranking of the magnetic orders.", "The moments on plutonium are the spins alone, without the orbital moment, which opposes the spin and is usually as large or larger. The real moments on plutonium, and their order, may be quite different, or they may vanish.", "Plutonium has no stable isotope, so this crystal is radioactive.", "r²SCAN can give a metal moments that are too large, or that the real one lacks, and can choose the wrong order."], "caution": "Some of these results are doubtful; see the notes after them.", "values": {"formation_energy_eV_per_atom": -2.737, "energy_above_hull_meV_per_atom": 0, "cohesive_energy_eV_per_atom": 5.11, "band_gap_eV": 0.0, "states_at_fermi_level_per_eV_per_atom": 0.46, "unenhanced_sommerfeld_coefficient_mJ_per_K2_per_mol_of_atoms": 1.08, "density_g_per_cm3": 6.5, "volume_Å3_per_atom": 16.88, "magnetic_order": "ferromagnetic", "kind_of_order_is_decided_in_this_method": false, "net_moment_μB_per_formula_unit": 14.0, "formation_energy_with_spin_orbit_eV_per_atom": -2.739, "band_gap_with_spin_orbit_eV": 0.0, "states_at_fermi_level_with_spin_orbit_per_eV_per_atom": 0.49, "dimensions_of_bonding": 3, "is_polar": false, "nearest_neighbours_Å": {"Pu–O": 2.33, "Ca–O": 2.43, "K–O": 2.75}, "neighbours": {"K1": "6 O at 2.75 Å [KO₆ octahedron, angles 77 to 103°]", "K2": "6 O (2 at 2.81 and 4 at 2.84 Å) [KO₆ octahedron, angles 78 to 102°]", "Ca": "6 O at 2.43 Å [CaO₆ octahedron, angles 81 to 99°]", "Pu": "6 O (4 at 2.33 and 2 at 2.36 Å) [PuO₆ octahedron, angles 81 to 99°]", "O1": "3 Pu at 2.36 Å and 3 K at 2.81 Å", "O2": "2 Pu at 2.33 Å, 1 Ca at 2.43 Å and 3 K (1 at 2.75 and 2 at 2.84 Å)"}, "shortest_distances_of_other_pairs_Å": {"K–K": 3.55, "Ca–Pu": 3.55, "Pu–Pu": 3.55, "K–Ca": 3.71, "K–Pu": 3.71}, "lowest_mixture_of_other_formulas": [{"formula": "K3CaPu2O6", "space_group": "C2/m", "share_of_atoms": 0.75, "formation_energy_eV_per_atom": -2.74, "structure_is_from": "Alexandria"}, {"formula": "KPuO2", "space_group": "R-3m", "share_of_atoms": 0.25, "formation_energy_eV_per_atom": -2.72, "structure_is_from": "Alexandria"}], "energy_above_that_mixture_meV_per_atom": -2}, "structure": {"cell": {"a": 7.104, "c": 18.532}, "sites": [["K", "3a", 0, 0, 0], ["K", "9e", 0.5, 0, 0], ["Ca", "3b", 0, 0, 0.5], ["Pu", "9d", 0.5, 0, 0.5], ["O", "6c", 0, 0, 0.23], ["O", "18h", 0.1603, 0.8397, 0.1037]], "relaxed_in": "r²SCAN", "before_relaxation": {"source": "a calculated one from the Alexandria database", "space_group": "R-3m", "cell": {"a": 7.099, "c": 18.734}, "sites": [["K", "3a", 0, 0, 0], ["K", "9e", 0.5, 0, 0], ["Ca", "3b", 0, 0, 0.5], ["Pu", "9d", 0.5, 0, 0.5], ["O", "6c", 0, 0, 0.2301], ["O", "18h", 0.1601, 0.8399, 0.105]]}}, "notes_on_the_results": {"notes": ["Through its 6 O, Ca shares edges with 6 Pu. Through its 6 O, Pu shares edges with 2 Ca and 4 Pu. That count leaves out K.", "The relaxed crystal is itself among the listed phases, one from Alexandria.", "The magnetic order is undecided, since the lowest states are too close to rank with confidence.", "Its Fermi level lies about 0.2 eV above a gap of about 0.3 eV, with 2 electrons between them for every 16 atoms, and about 0.2 eV below a gap of about 0.3 eV, with 1 hole between them for every 16 atoms. r²SCAN puts the filled 5f levels of plutonium too high and the empty ones too low, which can close a gap, and then makes its magnetic order unreliable. Such salts are usually insulators, so the real crystal may well have a gap."]}, "run_times": {"relaxation_and_ground_state": ["The learned potential PET-OMat, first guess at the structure, which DFT may not use (16 atoms): 7 s on 4 vCPUs (AMD EPYC).", "r²SCAN single point, 3 runs (16 atoms, spin-polarised): from 63 s (100 k-points, light settings) to 79 s (128 k-points, light settings) on 4 vCPUs (Intel Xeon), summing to 3.5 min.", "r²SCAN single point, 10 runs (spin-polarised): from 22 s (32 atoms, 50 k-points, light settings) to 6.8 min (32 atoms, 64 k-points, light settings) on 16 vCPUs, summing to 23 min.", "r²SCAN single point (64 atoms, 256 k-points, spin-polarised): 36 min on 32 vCPUs (Intel Xeon).", "r²SCAN relaxation, 2 runs (spin-polarised): 1.7 min (16 atoms, 162 k-points, 6 steps) and 15 min (64 atoms, 36 k-points, 5 steps) on 16 vCPUs (Intel Xeon).", "r²SCAN single point with band energies, 2 runs (16 atoms, 1,024 k-points, spin-polarised): 98 s (bands at 94 k-points) and 2.4 min (bands at 3 k-points) on 16 vCPUs (Intel Xeon).", "r²SCAN single point with density of states (16 atoms, 4×4×4 k-mesh, 8×8×8 k-mesh for the density of states, spin-polarised): 45 s on 16 vCPUs (Intel Xeon).", "r²SCAN+SOC single point with density of states (16 atoms, 4×4×4 k-mesh, 8×8×8 k-mesh for the density of states): 3.3 min on 16 vCPUs (Intel Xeon).", "Together these used 32 vCPU-hours."]}}